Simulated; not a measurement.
{"formula": "Bi2O2Se", "space_group": "C2/c", "property": "point defect", "of": {"defect": "Se on Bi's site"}, "method": {"name": "HSE06 supercell at one k-point, with the atoms held where r²SCAN+rVV10 left them after a search in PBEsol, and corrected for its size", "program": "VASP 6.6.1, with our DFT code for the band gap and the permittivities, and pydefect 0.10.1 for the correction"}, "notes": ["Charges from +1 to −1 were calculated, in a supercell of 50 atoms whose images lie 9.7 Å apart. There, at one mean-value k-point, away from Γ, VASP relaxed eleven defect structures with PBEsol, and then, with r²SCAN+rVV10, the best at each charge that the defect held. A relaxation stops, often at its first step in the second functional, once it is predicted to gain under 4 meV more in the first or 8 meV in the second, and that gain is counted. One that runs out of steps may have up to 50 meV left. The size correction (after Kumagai and Oba) uses a static permittivity of 26 to 99 by axis.", "Only the nearest neighbours are listed, so longer bonds may be left out.", "The remaining notes are on the crystal's structure and ground state.", "Without spin–orbit coupling, the gap in r²SCAN+rVV10 of a compound of Pb, Bi or Po can be far wider than the real one, as it is in PbTe and Bi₂Te₃.", "With spin–orbit coupling a gap in r²SCAN+rVV10 is usually too narrow, so it needn't be nearer the real one than the gap without."], "caution": "Some of these results are doubtful; see the notes after them.", "values": {"host_band_gap_eV": 1.61, "stable_charges": [1, -1], "transition_levels": [{"charges": "+1/-1", "above_valence_band_eV": 1.12, "below_conduction_band_eV": 0.49}]}, "structure": {"cell": {"a": 9.985, "b": 6.789, "c": 6.963, "beta": 123.51}, "sites": [["Bi", "8f", 0.1355, 0.1845, 0.1679], ["O", "8f", 0.1146, 0.0965, 0.4808], ["Se", "4e", 0, 0.576, 0.25]], "relaxed_in": "r²SCAN+rVV10", "starting_structure": "a calculated one from the Alexandria database"}, "ground_state": {"method": "r²SCAN+rVV10", "program": "our DFT code", "energy_above_hull_meV_per_atom": 127, "magnetic_order": "none"}, "repeats": [{"of": "the study of a defect in HSE06", "report": ["Our DFT code repeated one HSE06 run for each charge that counts, on the structure that was picked from VASP's runs, with its own PAW files. Counting from the valence-band top, it has (+1/−1) at 1.11 eV (1.12 eV). VASP's values are in brackets. The gap, the step from the supercell's k-point to the true valence-band top and the permittivity weren't repeated. Our DFT code's orbitals weren't examined, so VASP's runs decide which states count."], "run_times": {"this_calculation": ["Our DFT code, HSE06 single point, 3 runs (50 atoms, 1 k-point): from 43 s (charged cell) to 1.7 min on 16 vCPUs (Intel Xeon), summing to 3.8 min.", "pydefect, finite-size charge corrections, 2 runs: 3 s each on 4 vCPUs (AMD EPYC).", "Our DFT code, r²SCAN+rVV10 single point with band energies (10 atoms, 100 k-points, bands at 26 k-points): 17 s on 4 vCPUs (Intel Xeon).", "Together these used 63 vCPU-minutes."]}}], "notes_on_the_results": {"notes": ["VASP then ran HSE06 on two of the defect's structures and on the perfect cell, with the atoms held. Those are the states that were stable in r²SCAN or might become so, and the hybrid hasn't tested any other charge. The valence-band top is the perfect cell's highest level, moved by r²SCAN's step from its k-point to the true top, and the gap of 1.6 eV is HSE06's by our DFT code. These values leave out spin–orbit coupling, which narrows the ground state's gap by 0.18 eV.", "As the Fermi level rises through the gap, the defect's charge goes from +1 to −1. (+1/−1) lies 1.12 eV above the valence-band top and 0.49 eV below the conduction-band bottom. It takes more than one electron at once (negative U), and there the charge 0 lies 0.49 eV higher by a hydrogen-like estimate.", "Counting from the valence-band top, the study from r²SCAN+rVV10's energies, in the same gap, has (+1/−1) at 1.03 eV.", "At a charge of +1, it has 1 O at 1.74 Å and 2 Se at 2.39 Å, where Bi had 4 O at 2.19 to 2.77 Å and 2 Se at 2.93 to 3.17 Å (of which 3 O are now 2.85 to 3.21 Å away), and lies 0.7 Å off the site. At a charge of −1, it has 2 Se at 2.36 Å and 1 O at 2.89 Å, where Bi had 4 O at 2.19 to 2.77 Å and 2 Se at 2.93 to 3.17 Å (of which 3 O are now 2.94 to 3.31 Å away), and lies 1.2 Å off the site.", "At a charge of −1 at least one starting structure didn't settle, or rearranged the whole cell, and is left out.", "The remaining notes are on the crystal's structure and ground state.", "The crystal lies 127 meV per atom above another structure of this formula, one from the Materials Project in space group I4/mmm."], "on_the_method": {"known_error": "This sort of defect wasn't checked systematically, but donors' levels deeper than 0.1 eV were 0.3 eV from measured ones on average, and anion vacancies' 0.5 eV."}}, "run_times": {"this_property": ["Our DFT code, r²SCAN single point, 2 runs (10 atoms): 6 s (48 k-points) and 16 s (6×6×6 k-mesh) on 4 vCPUs (AMD EPYC).", "Our DFT code, r²SCAN single point with band energies, 3 runs (10 atoms, 48 k-points): from 7 s (bands at 48 k-points) to 12 s (bands at 98 k-points) on 4 vCPUs (AMD EPYC), summing to 26 s.", "Our DFT code, HSE06 single point with band energies (10 atoms, 80 k-points, bands at 8 k-points): 2.4 min on 16 vCPUs (AMD EPYC).", "Our DFT code, r²SCAN single point with band energies (10 atoms, 100 k-points, bands at 4 k-points): 19 s on 4 vCPUs (AMD EPYC).", "Our DFT code, r²SCAN DFPT Γ-point phonons, permittivity and Born charges with their ground state (10 atoms, 80 k-points, further k-points of its own for the field's response): 72 s on 16 vCPUs (AMD EPYC).", "pydefect, finite-size charge corrections, 12 runs: 1 to 4 s each on 4 vCPUs, summing to 32 s.", "Its runs, timed or not, include those on the perfect crystal, and the semilocal search for the defect's structures."]}}